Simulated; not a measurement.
{"material": "amorphous Hf₅₃Ta₂₆Si₁₂Ti₉ oxide", "family": "amorphous high-κ oxides", "design": {"base": "Hf", "second": "Si", "second_percent": 12, "third": "Ta", "third_percent": 26, "fourth": "Ti", "fourth_percent": 9, "nitrogen": 0}, "nominal_atomic_percent": {"Hf": 16.93, "O": 68.05, "Si": 3.83, "Ta": 8.31, "Ti": 2.88}, "method": "One cell of this glass, which learned potentials quenched from the melt and DFT then relaxed. One cell's values scatter about the glass's. Springs kept the hot anions from pairing. So fast a quench leaves more disorder than a real glass has, and the composition may really crystallise or unmix. VASP then calculated the cells in r²SCAN+rVV10 at one k-point, without spin. A cell counts as relaxed if no force is over 0.15 eV/Å. A learned potential proposes how the ions follow a strain or a field, and directions in which it slides are pinned. That can leave one cell's modulus a fifth too high. The moduli are Voigt's averages, an upper bound. Neighbours are counted within 1.32 times the cation's usual distance to its three nearest anions, and their means are over the cations. The mean bond length averages each kind of bond's median. The formation energy is from the elements' crystals and molecules, whose runs had their own cutoff and k-meshes, with no correction. The electrons' responses are plain r²SCAN's. The spectrum is of independent electrons on a finer mesh, with the empty bands raised by HSE06's shift. Tauc's line is fitted where α is 30,000 to 200,000 per cm, and no gap is given where it ends well below the cells' lowest transitions. The index is at 633 nm, from ε∞ in a finite field, with that spectrum's dispersion.", "check_against_measurements": {"summary": "Against measurements on dense films and bulk glasses of oxides and oxynitrides, this method's mean error, and its root-mean-square error in a change, were: density 1% low and 5% (45 cases); Young's modulus 18% low and 21% (29 cases); index 1% high and 3% (34 cases); dielectric constant κ 3% low and 37% (76 cases); Tauc gap 13% low and 23% (31 cases, and 1 with no value). Over amorphous materials of all sorts, they were 1% high and 2% for 50 bond lengths, and 1% high and 13% for 53 coordination numbers. No formation energy or thermal conductivity was compared.", "properties": {"density": {"bar": "met", "least_change_taken_as_resolved": "12%"}, "Young's modulus": {"bar": "missed, with an error in a change of 21% (23% among films), against a bar of 11% and 64% for predicting no change", "least_change_taken_as_resolved": "26%"}, "refractive index": {"bar": "missed, with an error in a change of 4.1% among films, against a bar of 3.5% and 19% for predicting no change", "least_change_taken_as_resolved": "7%"}, "dielectric constant κ": {"bar": "missed, with an error in a change of 37% (45% among films), against a bar of 15% and 90% for predicting no change", "least_change_taken_as_resolved": "57%"}, "Tauc gap": {"bar": "missed, with an error in a change of 23%, against a bar of 9% and 39% for predicting no change", "least_change_taken_as_resolved": "26%"}, "mean bond length": {"bar": "missed, with an error in a change of 2.7% among films, against a bar of 2% and 22% for predicting no change", "least_change_taken_as_resolved": "4%"}, "mean coordination number": {"bar": "missed, with an error in a change of 13% (15% among films), against a bar of 10% and 69% for predicting no change", "least_change_taken_as_resolved": "17%"}}}, "atoms_in_the_cell": {"Hf": 17, "O": 69, "Si": 3, "Ta": 10, "Ti": 2}, "density_g_per_cm3": 7.811, "youngs_modulus_gpa": 117.019, "mean_coordination": 5.906, "mean_bond_length_angstrom": 2.026, "formation_energy_ev_per_atom": -3.38, "bulk_modulus_gpa": 96.456, "shear_modulus_gpa": 45.083, "failures": [], "structure_from_the_learned_potential": {"cubic_cell_side_angstrom": 10.962, "positions_angstrom": {"Hf": [[10.478, 9.281, 1.223], [1.857, 8.659, 10.02], [2.812, 8.588, 2.344], [5.161, 9.498, 5.615], [5.23, 9.243, 8.974], [3.47, 2.168, 4.844], [8.422, 3.794, 10.864], [0.068, 10.433, 7.639], [2.57, 7.766, 6.779], [0.854, 0.304, 3.809], [10.659, 8.473, 4.382], [3.069, 5.503, 1.209], [7.676, 0.115, 0.621], [6.279, 3.885, 3.071], [10.622, 6.052, 6.603], [7.715, 6.486, 4.982], [9.288, 6.463, 2.282]], "O": [[6.057, 7.753, 4.886], [8.548, 5.311, 6.503], [8.887, 7.88, 0.877], [6.367, 3.558, 9.271], [3.614, 8.379, 4.893], [2.926, 1.34, 0.895], [6.144, 3.268, 6.374], [2.897, 0.667, 3.564], [2.702, 6.539, 3.125], [10.93, 7.579, 2.507], [7.06, 3.709, 1.319], [2.014, 5.207, 10.312], [4.148, 1.541, 9.171], [0.594, 1.193, 2.043], [10.071, 3.038, 0.744], [9.605, 5.51, 0.508], [6.738, 1.319, 7.852], [0.156, 10.25, 5.643], [1.189, 8.761, 7.947], [4.685, 5.102, 2.601], [8.145, 8.097, 8.967], [3.925, 4.93, 8.452], [6.217, 5.404, 7.597], [0.133, 1.485, 7.48], [3.619, 2.839, 6.788], [10.901, 8.055, 10.375], [4.895, 7.61, 2.611], [2.728, 7.436, 0.639], [8.959, 3.777, 8.869], [0.04, 4.188, 6.056], [7.839, 0.246, 5.215], [6.415, 10.628, 9.755], [5.575, 1.195, 0.65], [9.131, 10.139, 7.813], [1.819, 3.994, 1.768], [3.588, 9.934, 9.989], [4.674, 5.13, 0.024], [10.095, 6.293, 8.536], [4.983, 0.723, 5.695], [1.502, 9.303, 3.693], [5.871, 10.183, 3.803], [1.222, 10.699, 9.426], [5.542, 7.442, 9.599], [1.588, 5.819, 7.544], [1.498, 9.579, 0.954], [10.148, 10.029, 3.108], [8.072, 7.932, 3.347], [7.89, 5.319, 3.265], [9.462, 10.535, 0.146], [1.358, 1.947, 5.067], [4.0, 9.272, 7.311], [8.792, 8.001, 6.279], [7.32, 2.44, 4.221], [6.76, 9.353, 1.135], [4.816, 2.303, 3.224], [7.552, 5.712, 10.146], [6.577, 9.263, 7.227], [9.91, 1.578, 4.278], [9.81, 6.495, 4.54], [5.953, 5.255, 4.831], [3.913, 6.299, 6.157], [4.157, 9.996, 1.907], [8.053, 0.677, 2.459], [2.989, 7.291, 8.892], [3.679, 4.269, 4.814], [8.684, 2.614, 6.463], [0.889, 7.445, 5.693], [7.828, 1.808, 10.448], [1.414, 2.261, 10.084]], "Si": [[8.331, 1.172, 3.943], [8.173, 8.878, 7.524], [2.51, 5.69, 8.891]], "Ta": [[0.88, 2.625, 0.922], [6.385, 8.741, 2.803], [7.73, 3.936, 7.524], [9.266, 6.969, 10.058], [10.592, 2.414, 5.977], [4.332, 6.359, 4.169], [6.061, 1.637, 9.61], [4.566, 4.429, 6.584], [5.722, 5.589, 9.551], [2.68, 0.816, 10.069]], "Ti": [[6.663, 1.452, 6.018], [4.313, 0.825, 2.047]]}}, "structure_relaxed_by_dft": {"cubic_cell_side_angstrom": 10.921, "positions_angstrom": {"Hf": [[10.44, 9.25, 1.234], [1.852, 8.621, 9.996], [2.774, 8.544, 2.366], [5.13, 9.478, 5.569], [5.202, 9.214, 8.919], [3.466, 2.165, 4.831], [8.415, 3.778, 10.829], [0.061, 10.426, 7.651], [2.54, 7.749, 6.743], [0.857, 0.299, 3.807], [10.55, 8.465, 4.398], [3.058, 5.472, 1.214], [7.652, 0.093, 0.576], [6.265, 3.867, 3.061], [10.586, 6.018, 6.565], [7.675, 6.464, 4.981], [9.266, 6.427, 2.29]], "O": [[6.017, 7.726, 4.847], [8.528, 5.278, 6.469], [8.838, 7.843, 0.894], [6.34, 3.555, 9.208], [3.582, 8.36, 4.828], [2.922, 1.357, 0.929], [6.137, 3.242, 6.32], [2.92, 0.638, 3.562], [2.672, 6.505, 3.118], [10.886, 7.566, 2.517], [7.025, 3.701, 1.301], [1.996, 5.165, 10.282], [4.126, 1.544, 9.133], [0.597, 1.154, 2.025], [10.031, 3.038, 0.809], [9.604, 5.492, 0.501], [6.752, 1.346, 7.827], [0.127, 10.241, 5.646], [1.186, 8.75, 7.917], [4.672, 5.076, 2.596], [8.089, 8.073, 8.934], [3.926, 4.929, 8.42], [6.22, 5.397, 7.554], [0.164, 1.507, 7.484], [3.62, 2.831, 6.768], [10.856, 8.03, 10.349], [4.871, 7.569, 2.584], [2.717, 7.399, 0.646], [8.948, 3.754, 8.838], [0.049, 4.167, 5.999], [7.827, 0.211, 5.171], [6.397, 10.601, 9.683], [5.548, 1.182, 0.639], [9.076, 10.132, 7.798], [1.828, 3.968, 1.817], [3.575, 9.893, 9.944], [4.659, 5.088, 0.035], [10.048, 6.289, 8.486], [4.985, 0.711, 5.684], [1.465, 9.275, 3.703], [5.825, 10.156, 3.741], [1.204, 10.659, 9.43], [5.495, 7.418, 9.556], [1.579, 5.792, 7.503], [1.502, 9.55, 0.963], [10.088, 10.012, 3.109], [8.065, 7.927, 3.364], [7.831, 5.32, 3.256], [9.439, 10.484, 0.11], [1.384, 1.93, 5.055], [3.973, 9.238, 7.261], [8.759, 7.989, 6.245], [7.319, 2.415, 4.179], [6.71, 9.298, 1.079], [4.807, 2.302, 3.23], [7.536, 5.695, 10.123], [6.544, 9.242, 7.173], [9.894, 1.571, 4.243], [9.764, 6.452, 4.519], [5.925, 5.229, 4.84], [3.891, 6.292, 6.135], [4.119, 9.939, 1.873], [8.021, 0.637, 2.423], [2.961, 7.261, 8.858], [3.647, 4.269, 4.792], [8.664, 2.576, 6.426], [0.857, 7.438, 5.669], [7.802, 1.811, 10.414], [1.406, 2.253, 10.059]], "Si": [[8.326, 1.143, 3.9], [8.135, 8.864, 7.499], [2.491, 5.657, 8.857]], "Ta": [[0.891, 2.614, 0.939], [6.37, 8.699, 2.764], [7.705, 3.899, 7.496], [9.229, 6.943, 10.025], [10.573, 2.392, 5.952], [4.309, 6.337, 4.155], [6.024, 1.647, 9.588], [4.568, 4.424, 6.553], [5.702, 5.567, 9.519], [2.677, 0.807, 10.064]], "Ti": [[6.681, 1.43, 6.003], [4.311, 0.792, 2.072]]}}, "run_times": ["melt and quench on the learned potential PET-MAD-S 1.6 (with VASP's single points, to correct its pressure), 6 runs (100 to 101 atoms): 7,405 to 10,725 s each on 4 vCPUs (AMD EPYC).", "r²SCAN+rVV10 relaxation in VASP, 6 runs (100 to 101 atoms): 395 to 1,835 s each on 16 vCPUs (AMD EPYC).", "r²SCAN response to a field in VASP, 4 runs (100 atoms): 1,629 to 2,803 s each on 16 vCPUs (AMD EPYC).", "r²SCAN+rVV10 force constants in VASP, 4 runs (100 atoms): 763 to 1,117 s each on 16 vCPUs (AMD EPYC).", "r²SCAN+rVV10 elastic constants in VASP, 6 runs (100 to 101 atoms): 1,047 to 2,246 s each on 16 vCPUs (AMD EPYC).", "HSE06 levels in VASP, 4 runs (100 atoms): 137 to 278 s each on 16 vCPUs (AMD EPYC, Intel Xeon).", "r²SCAN optical spectrum in VASP, 4 runs (100 atoms): 725 to 1,131 s each on 16 vCPUs (AMD EPYC)."]}